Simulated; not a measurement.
{"formula": "RbTmZnBr6", "space_group": "P312", "property": "point defect", "of": {"defect": "Tm vacancy"}, "method": {"name": "r²SCAN+rVV10 supercell at one k-point, searched from several starting structures in PBEsol, corrected for its size, and set against HSE06's band edges", "program": "VASP 6.6.1, with our DFT code for the band edges and the permittivity, and pydefect 0.10.1 for the correction"}, "notes": ["Charges from +1 to −3 were calculated, in a supercell of 54 atoms whose images lie 12.0 Å apart. There, at one mean-value k-point, away from Γ, VASP relaxed 17 defect structures with PBEsol, and then, with r²SCAN+rVV10, the best at each charge that the defect held. A relaxation stops, often at its first step in the second functional, once it is predicted to gain under 4 meV more in the first or 8 meV in the second, and that gain is counted. One that runs out of steps may have up to 50 meV left. The size correction (after Kumagai and Oba) uses a static permittivity of 5.0 to 8.7 by axis.", "Only the nearest neighbours are listed, so longer bonds may be left out.", "The remaining notes are on the crystal's structure and ground state.", "Tm is calculated as trivalent, with its 4f electrons held in the core, so their moment and levels are left out. Its PAW file is pslibrary's, regenerated with an added f projector that was set by agreement with VASP.", "Tm's empty 4f level may really lie below the conduction band, and narrow the gap.", "The gap in r²SCAN+rVV10 is usually too narrow, unless a real 4f level lies inside it."], "caution": "Some of these results are doubtful; see the notes after them.", "values": {"stable_charges": null, "transition_levels": null, "formation_energy_with_fermi_level_at_valence_band_top_eV": null, "formation_energy_with_fermi_level_in_mid_gap_eV": null}, "structure": {"cell": {"a": 6.927, "c": 7.468}, "sites": [["Rb", "1a", 0, 0, 0], ["Tm", "1d", "1/3", "2/3", 0.5], ["Zn", "1f", "2/3", "1/3", 0.5], ["Br", "6l", 0.376, 0.0136, 0.7071]], "relaxed_in": "r²SCAN+rVV10", "starting_structure": "a calculated one from the Alexandria database"}, "ground_state": {"method": "r²SCAN+rVV10", "program": "our DFT code", "energy_above_hull_meV_per_atom": 47, "magnetic_order_without_4f_moments": "none"}, "notes_on_the_results": {"notes": ["The band edges are HSE06's, by our DFT code, 4.7 eV apart. Aligned by the mean electrostatic potential, HSE06's valence-band top lies 0.45 eV below r²SCAN+rVV10's, and its conduction-band bottom 0.30 eV above r²SCAN+rVV10's, whose gap is 3.94 eV with the supercell's settings. The 4f electrons of Tm are held in the core, so any band edge, level or trapping that they would bring is left out. Unless it is said below, a deep level stays put while those edges move, so its depth changes by that edge's shift.", "The defect's levels aren't settled, since at a charge of +1, 0, −1 and −3 the whole cell rearranged. Started from the same rearrangement, the perfect supercell gains nothing that matters in PBEsol, so the rearrangement is the defect's own, and reaches too far for this cell.", "The study goes on without counting those runs of the defect, so none of the numbers below is settled. That leaves no calculated state at a charge of −3, though one there may be stable. It may lie far lower, so any formation energy below may be far too high, and any charge beyond those that were calculated is a guess. As the Fermi level rises through the gap, the defect's charge goes from 0 to −1. (0/−1) lies 2.02 eV above the valence-band top and 2.67 eV below the conduction-band bottom: its hole traps itself on a pair of Br that were 3.97 Å apart. That comes from the closed shell's own orbital, counted from the band edge, which avoids the self-interaction that spreads such a carrier. This level moves with that edge, so HSE06's shift is no part of its depth.", "At a charge of −1, one Br atom nearby moves 3.1 Å, into the empty site, and then has 2 Br at 2.49 to 2.69 Å, while one other Br atom moves 2.0 Å. At a charge of 0 the defect has the trapped hole. It is shared by two Br, which close from 3.97 to 2.97 Å and hold 62% and 30% of its orbital.", "Formation energy, not settled: 2.90 eV with the Fermi level in mid-gap (3.23 eV at the valence-band top and 0.55 eV at the conduction-band bottom), under the conditions of growth that favour the defect most, with a chemical potential, counted from the element at 0 K, of −5.26 eV for Tm, in equilibrium with Br₂ gas at 1000 K and 1 bar and solid TmBr₃ (structure by analogy). Under the conditions that favour it least, it costs 1.32 eV more. The competing phases have Tm only as trivalent, so a real phase with another valence could raise the defect's least cost. These energies put the crystal 47 meV per atom above its competing phases of other formulas, so it is taken as level with them, which narrows the chemical potentials' range or fixes them.", "At a charge of 0 the defect can capture an electron from the conduction-band bottom, which frees 2.67 eV. Its luminescence isn't settled, since its levels aren't, so these numbers are only for information. The atoms then move, by 17.9 amu^½ Å in mass-weighted distance, and give 1.61 eV to phonons, so the emission peaks at 1.06 eV. Of that relaxation, 0.27 eV is the correction for the cell's size, mostly for the ions' polarisation beyond it. The motion and its forces are only those within the cell. By the forces that set off that motion, the phonons' mean energy is 12 meV, and so the Huang–Rhys factor is 130. That makes the band 0.33 eV wide at half its height in the cold, and 0.69 eV at 300 K. The two states' parabolas cross 0.18 eV up, which is the classical barrier to capture without light. Any error in HSE06's gap passes into these energies.", "At a charge of +1, 0, −1 and −3 at least one starting structure didn't settle, or rearranged the whole cell, and is left out. At a charge of −1 or above, the vacancy's holes can bond the anions around it in many ways. So further starting structures brought those anions together, or moved one towards the empty site. The most promising new structures, if any, were also relaxed in r²SCAN+rVV10, and count where it finds them clearly lower. A still lower one isn't ruled out.", "These further numbers aren't settled. States at a charge of +1, 0, −1 and −3 aren't counted, since the whole cell rearranged. If they are counted, then by r²SCAN+rVV10's own states, at +1, 0, −1 and −3, without the trapped one, (+1/−1) lies 1.22 eV above the valence-band top, (−1/−3) lies 2.21 eV below the conduction-band bottom and the uncounted state at a charge of 0 misses being stable by 0.45 eV. The formation energy in mid-gap is then 2.09 eV, under the conditions of growth that favour the defect most."], "on_the_method": {"known_error": "This sort of defect wasn't checked systematically, but donors' levels deeper than 0.1 eV were 0.4 eV from measured ones on average, and anion vacancies' 0.6 eV; formation energies were 0.5 eV off for Schottky and Frenkel pairs, nearly all in halides, and a like calculation of neutral oxygen vacancies was 0.8 eV off."}}, "run_times": {"this_property": ["Our DFT code, r²SCAN single point, 2 runs (9 atoms): 9 s (48 k-points) and 17 s (150 k-points) on 4 vCPUs (Intel Xeon).", "Our DFT code, r²SCAN single point with band energies, 3 runs (9 atoms): from 12 s (48 k-points, bands at 10 k-points) to 17 s (48 k-points, bands at 33 k-points) on 4 vCPUs (Intel Xeon), summing to 41 s.", "Our DFT code, HSE06 single point with band energies, 2 runs (9 atoms, 3×3×3 k-mesh): 35 s (bands at 1 k-point) and 50 s (bands at 3 k-points) on 16 vCPUs (Intel Xeon).", "Our DFT code, r²SCAN DFPT Γ-point phonons, permittivity and Born charges with their ground state (9 atoms, 48 k-points, 4×4×4 k-mesh for the field's response in a reduced basis, 6×6×6 k-mesh for the sum of the electric susceptibility): 90 s on 16 vCPUs (AMD EPYC).", "pydefect, finite-size charge corrections, 39 runs: 2 to 5 s each on 4 vCPUs, summing to 1.9 min.", "Its runs, timed or not, include those on the perfect crystal, and any on an element, but not those behind its hull of competing phases."]}}